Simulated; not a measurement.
{"formula": "La2Pd4CuSb3", "space_group": "P-4m2", "property": "Bader charges", "method": {"name": "r²SCAN, with Bader's analysis of the density", "program": "our DFT code", "known_error": "In our tests on over 100 crystals, our DFT code's and VASP's mean charges of an element differed by 0.01 e in the median, and by about 0.3 e at most, in perchlorates, where our DFT code's match a calculation with all the electrons."}, "notes": ["Sites are numbered by element in the order of the structure's list, and are given only where an element's atoms differ by 0.05 e or more.", "A Bader charge is not an oxidation state: in a salt it's usually smaller, and in an alloy it also counts how the atoms share the space.", "Our own script averages the atoms' charges, and gives any maximum of the density on a bond between two like atoms of a non-metal or metalloid to those atoms.", "Electrons between the atoms, as in an electride, count as an atom's unless the density has a maximum there.", "The values leave out spin–orbit coupling."], "structure": {"cell": {"a": 4.552, "c": 10.465}, "sites": [["La", "2g", 0, 0.5, 0.249], ["Pd", "1a", 0, 0, 0], ["Pd", "1b", 0.5, 0.5, 0], ["Pd", "2g", 0, 0.5, 0.6167], ["Cu", "1c", 0.5, 0.5, 0.5], ["Sb", "1d", 0, 0, 0.5], ["Sb", "2g", 0, 0.5, 0.8645]], "relaxed_in": "r²SCAN", "starting_structure": "a calculated one from the Alexandria database"}, "values": {"mean_charges_e": {"La": 1.62, "Pd": -0.71, "Cu": 0.01, "Sb": -0.14}, "charges_of_unlike_sites_e": {"Pd1": -0.61, "Pd2": -0.6, "Pd3": -0.81, "Sb1": -0.06, "Sb2": -0.18}, "mean_basin_volumes_Å3": {"La": 22.9, "Pd": 20.9, "Cu": 15.6, "Sb": 23.9}}, "ground_state": {"method": "r²SCAN", "program": "our DFT code", "energy_above_hull_meV_per_atom": 16, "magnetic_order": "none"}, "run_times": {"this_property": ["Our DFT code, r²SCAN single point with Bader charges (10 atoms, 384 k-points): 48 s on 4 vCPUs (AMD EPYC)."]}}